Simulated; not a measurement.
{"material": "amorphous Hf₅₇Si₃₄Sc₉ oxide", "family": "amorphous high-κ oxides", "design": {"base": "Hf", "second": "Si", "second_percent": 34, "third": "Sc", "third_percent": 9, "fourth": null, "fourth_percent": 0, "nitrogen": 0}, "nominal_atomic_percent": {"Hf": 19.29, "O": 66.16, "Sc": 3.05, "Si": 11.51}, "method": "The learned potential PET-MAD-S 1.6 cooled 6 melts of about 100 atoms (starting temperature 4200 to 4400 K) at 93 to 97 K/ps, with its pressure corrected to DFT's, to 45% of their starting temperature, and then to 300 K in a few ps. r²SCAN+rVV10 then relaxed each glass's atoms and volume at 0 K. Springs kept the hot anions from pairing. So fast a quench leaves more disorder than a real glass has, and the composition may really crystallise or unmix. VASP then calculated the cells in r²SCAN+rVV10 at one k-point, without spin. A cell counts as relaxed if no force is over 0.15 eV/Å. A learned potential proposes how the ions follow a strain or a field, and directions in which it slides are pinned. That can leave one cell's modulus a fifth too high. The moduli are Voigt's averages, an upper bound. Neighbours are counted within 1.32 times the cation's usual distance to its three nearest anions, and their means are over the cations. The mean bond length averages each kind of bond's median. The formation energy is from the elements' crystals and molecules, whose runs had their own cutoff and k-meshes, with no correction. The electrons' responses are plain r²SCAN's. The spectrum is of independent electrons on a finer mesh, with the empty bands raised by HSE06's shift. Tauc's line is fitted where α is 30,000 to 200,000 per cm, and no gap is given where it ends well below the cells' lowest transitions. The index is at 633 nm, from ε∞ in a finite field, with that spectrum's dispersion.", "check_against_measurements": {"summary": "Against measurements on dense films and bulk glasses of oxides and oxynitrides, this method's mean error, and its root-mean-square error in a change, were: density 1% low and 5% (45 cases); Young's modulus 18% low and 21% (29 cases); index 1% high and 3% (34 cases); dielectric constant κ 3% low and 37% (76 cases); Tauc gap 13% low and 23% (31 cases, and 1 with no value). Over amorphous materials of all sorts, they were 1% high and 2% for 50 bond lengths, and 1% high and 13% for 53 coordination numbers. No formation energy or thermal conductivity was compared.", "properties": {"density": {"bar": "met", "least_change_taken_as_resolved": "12%"}, "Young's modulus": {"bar": "missed, with an error in a change of 21% (23% among films), against a bar of 11% and 64% for predicting no change", "least_change_taken_as_resolved": "26%"}, "refractive index": {"bar": "missed, with an error in a change of 4.1% among films, against a bar of 3.5% and 19% for predicting no change", "least_change_taken_as_resolved": "7%"}, "dielectric constant κ": {"bar": "missed, with an error in a change of 37% (45% among films), against a bar of 15% and 90% for predicting no change", "least_change_taken_as_resolved": "57%"}, "Tauc gap": {"bar": "missed, with an error in a change of 23%, against a bar of 9% and 39% for predicting no change", "least_change_taken_as_resolved": "26%"}, "mean bond length": {"bar": "missed, with an error in a change of 2.7% among films, against a bar of 2% and 22% for predicting no change", "least_change_taken_as_resolved": "4%"}, "mean coordination number": {"bar": "missed, with an error in a change of 13% (15% among films), against a bar of 10% and 69% for predicting no change", "least_change_taken_as_resolved": "17%"}}}, "density_g_per_cm3": {"mean": 6.574, "standard_error": 0.118, "cells": 6}, "youngs_modulus_gpa": {"mean": 114.093, "standard_error": 8.75, "cells": 6}, "refractive_index": {"mean": 1.907, "standard_error": 0.017, "cells": 4}, "static_dielectric_constant": {"mean": 13.233, "standard_error": 0.612, "cells": 4}, "tauc_gap_ev": {"mean": 5.763, "standard_error": 0.117, "cells": 4}, "mean_coordination": {"mean": 5.488, "standard_error": 0.081, "cells": 6}, "mean_bond_length_angstrom": {"mean": 1.984, "standard_error": 0.006, "cells": 6}, "formation_energy_ev_per_atom": {"mean": -3.446, "standard_error": 0.008, "cells": 6}, "reuss_lower_bound_on_youngs_modulus_gpa": 89.465, "neighbours": {"Hf": {"O": {"number": 6.302, "median_distance_angstrom": 2.101}}, "O": {"Hf": {"number": 1.841, "median_distance_angstrom": 2.101}, "Sc": {"number": 0.264, "median_distance_angstrom": 2.115}, "Si": {"number": 0.7, "median_distance_angstrom": 1.629}}, "Sc": {"O": {"number": 5.833, "median_distance_angstrom": 2.115}}, "Si": {"O": {"number": 4.029, "median_distance_angstrom": 1.629}}}, "spectrum": {"note": "Near and below the gap it includes the defect states that so fast a quench leaves.", "photon_energy_ev": [4.8, 5.3, 5.8, 6.3, 6.8, 7.3, 7.8, 8.3, 8.8], "epsilon_2": [0.0, 0.0, 0.044, 0.328, 1.099, 2.157, 3.238, 3.749, 3.929]}, "notes_on_the_results": {"remarks": ["HSE06's highest filled and lowest empty levels at Γ, which may be a defect's, lie 5.47, 5.59, 5.59, 5.60 eV apart in the cells. It puts the six levels on each side of the gap 1.22 eV further apart, on average, than r²SCAN does.", "Tauc's line is fitted to the cells' mean r²SCAN spectrum of independent electrons, raised by that much, where α is 30,000 to 200,000 cm⁻¹. α first reaches 10,000 cm⁻¹ at 5.95 eV and 100,000 cm⁻¹ at 6.65 eV.", "The cells' own indices are 1.919, 1.948, 1.879, 1.880, and those cells' mean density is 6.658 g/cm³."]}, "run_times": ["melt and quench on the learned potential PET-MAD-S 1.6 (with VASP's single points, to correct its pressure), 6 runs (98 to 101 atoms): 6,146 to 6,949 s each on 4 vCPUs (AMD EPYC).", "r²SCAN+rVV10 relaxation in VASP, 6 runs (98 to 101 atoms): 450 to 6,605 s each on 16 vCPUs (AMD EPYC).", "r²SCAN response to a field in VASP, 4 runs (98 to 101 atoms): 1,652 to 2,692 s each on 16 vCPUs (AMD EPYC).", "r²SCAN+rVV10 force constants in VASP, 4 runs (98 to 101 atoms): 666 to 823 s each on 16 vCPUs (AMD EPYC).", "r²SCAN+rVV10 elastic constants in VASP, 6 runs (98 to 101 atoms): 1,010 to 1,615 s each on 16 vCPUs (AMD EPYC, Intel Xeon).", "HSE06 levels in VASP, 4 runs (98 to 101 atoms): 147 to 407 s each on 16 vCPUs (AMD EPYC, Intel Xeon).", "r²SCAN optical spectrum in VASP, 4 runs (98 to 101 atoms): 749 to 807 s each on 16 vCPUs (AMD EPYC, Intel Xeon)."]}